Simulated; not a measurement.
{"material": "amorphous SiO₂/largely crystalline HfO₂ with an oxide layer of 50% Sc and 50% Ta, at 10.9×10¹⁴ cations/cm²", "family": "thinner and thicker dipole layers between amorphous silica and largely crystalline hafnia", "design": {"dopant": "Ta", "codopant": "Sc", "share": 50, "cations": 12}, "added_cations_1e14_per_cm2": {"Sc": 5.44, "Ta": 5.44}, "method": "Learned potentials made this structure. NEP89 quenched the two films, and PET-MAD relaxed them, and then, with every mass set to 25 u, melted the middle of the stack at 5000 K, held it at 3200 K for 4.5 ps, cooled it to 1400 K in 9 ps and then to 100 K, and relaxed it. r²SCAN at 500 eV (PAW, Γ point, dipole correction) then relaxed it for up to 12 steps, towards 0.12 eV/Å. Atoms tagged 0 stayed where the potentials put them, and those tagged 2 moved as one body. The undoped stacks' and crystalline oxides' values were calculated beforehand in the DFT code, with the same PAW files. A threshold shift is the vacuum step of a blank, which is the same stack with a layer of HfO₂, less this stack's. The blank's layer has as many cations as this one. What HSE06 adds to the blank is taken from a blank with eight. No cell was tested for whether bonds still join the silica to the hafnia.", "check_against_measurements": "At this dose the method failed its check. With La, Al and Y, mean shifts from the blank were 0.37 V off, where predicting no shift gives 0.29, though the three came out in the measured order. From the stack with no layer, which wasn't the check's zero, they were 0.20 V off. The measured values were interpolated or scaled from other doses, and the other elements and quantities are unchecked at this one. Measured with Sc alone, in other stacks: −0.05 V for a whole film of its oxide, with fixed charge taken out (Adachi et al., ECS Transactions 11(4), 157, 2007). Measured with Ta alone, in other stacks: about +0.1 V from a cap of unknown dose (Sato et al., VLSI Symposium 2008).", "limits": "There is no silicon channel, gate metal or fixed charge, and the layer was put at the interface by hand. The potentials have no explicit long-range electrostatics. PET-MAD's energies favour large dipoles more than r²SCAN's do, so it probably exaggerates differences between layers. The slab's free faces can set its gap. The melt's height is fixed by an assumed volume for each oxide, which the added thickness mostly repeats.", "note": "This is one small glass. Its step scatters from glass to glass by 0.6 to 1.2 V, depending on the layer, so only the mean of many is a prediction. A state's shares are as the DFT code divides it among the atoms, and another division would give other shares.", "zero_of_the_shifts": "The blank only adds HfO₂ to HfO₂, which should shift nothing, yet its vacuum step lies 0.41 ± 0.05 V from that of the stack with no layer, for an unknown cause. So the zero of these shifts is unsure by about that much, and those from the blank were mostly more negative than the measured ones. This layer's mean shift is negative from the blank and positive from the stack with no layer, so the calculation doesn't show which way it moves a threshold.", "threshold_shift_of_all_cells_V": {"mean": -0.111, "standard_error": 0.075, "cells": 128, "mean_from_the_stack_with_no_layer": 0.299}, "r2SCAN": {"vacuum_step_hafnia_less_silica_eV": -0.841, "slab_gap_eV": 3.55, "highest_filled_state_shares": {"Si": 0.0, "O": 0.95, "Hf": 0.05, "Ta": 0.0, "Sc": 0.0}, "lowest_empty_state_shares": {"Si": 0.01, "O": 0.35, "Hf": 0.1, "Ta": 0.32, "Sc": 0.23}, "threshold_shift_V": -1.072, "largest_force_left_eV_per_angstrom": 0.108, "dopants": {"Sc": {"effective_coordination_number": 4.57, "oxygen_bond_angstrom": 2.033, "share_of_its_oxygens_on_Si": 0.48, "share_of_its_oxygens_on_Hf": 0.3}, "Ta": {"effective_coordination_number": 4.72, "oxygen_bond_angstrom": 1.919, "share_of_its_oxygens_on_Si": 0.24, "share_of_its_oxygens_on_Hf": 0.55}}, "Si_O_Si_bridges": 39, "oxygens_on_one_Si": 18, "O_O_bonds": 0}, "structure_from_the_learned_potentials": {"cell_angstrom": [10.5, 10.5, 31.0], "elements": "Si O Si O O O O O O Si O O O O Si Si O Si O Si O O O O Si O Si Si O O Si O O Si Si Si O O O Si O Si O O O Si Si Si Si O O O O O O O O O O O Si Si O O Si O O Si O O O O O O O Hf Hf O O Hf O O O Hf O O Hf O Hf O O Hf O Hf O O Hf Hf O O Hf O O Hf O O O O Hf Hf Hf O O O O O Hf O Hf O O O O O O O O Hf Hf O O O Hf Hf Hf O O O O O O Hf Hf O Ta O O Sc O O O O O Sc Ta Ta Sc Ta O Sc O O Ta O O O O O O Sc O Sc O O O Ta O O O O", "tags": "000101000011010100011110011110011111011001010010000110010001110111100011112121111121212121212111112212112121222211122122222112111221221212221222111111111111111111111111111111111111", "positions_angstrom": [[9.522, 5.212, 6.67], [1.116, 10.161, 7.88], [8.882, 2.516, 6.663], [2.727, 2.031, 12.193], [2.77, 6.05, 5.838], [1.473, 10.35, 17.921], [8.828, 3.955, 5.886], [6.67, 3.954, 9.236], [2.35, 8.626, 5.955], [1.227, 9.735, 6.291], [2.004, 8.978, 20.201], [4.986, 2.449, 13.472], [7.623, 1.512, 6.396], [4.44, 8.298, 10.308], [9.323, 7.994, 6.61], [3.245, 4.5, 9.433], [2.025, 3.406, 5.575], [4.542, 7.228, 9.121], [2.175, 1.933, 7.626], [2.882, 0.655, 11.364], [9.642, 0.953, 13.425], [0.601, 1.585, 9.755], [6.191, 2.176, 11.156], [5.944, 7.46, 8.302], [6.15, 8.318, 6.922], [1.427, 10.463, 11.839], [1.333, 8.798, 11.884], [10.174, 7.818, 9.714], [2.947, 0.573, 9.754], [8.635, 5.38, 8.038], [1.447, 2.0, 6.168], [6.532, 9.766, 10.533], [8.7, 0.651, 10.89], [8.31, 0.192, 14.072], [0.735, 4.632, 13.854], [0.217, 4.843, 10.717], [1.71, 0.561, 5.448], [4.186, 3.207, 9.79], [4.218, 10.385, 11.904], [3.375, 7.465, 6.406], [9.518, 6.581, 5.827], [6.425, 2.191, 12.776], [7.717, 8.217, 6.502], [4.193, 5.781, 9.788], [3.365, 7.484, 8.031], [2.111, 4.739, 6.551], [2.456, 9.181, 18.664], [8.258, 4.146, 9.013], [6.875, 0.624, 7.562], [3.033, 4.495, 7.847], [9.944, 7.774, 8.116], [7.479, 3.311, 13.25], [0.282, 4.363, 12.304], [5.924, 9.937, 7.014], [8.842, 2.826, 8.261], [8.871, 8.619, 10.24], [4.935, 7.755, 5.951], [0.576, 4.932, 7.05], [10.242, 9.147, 5.921], [1.066, 8.462, 10.298], [8.046, 9.997, 10.0], [5.729, 2.68, 9.687], [5.98, 1.523, 8.554], [10.273, 6.344, 10.394], [5.28, 9.187, 11.36], [9.331, 4.042, 10.301], [10.484, 8.308, 12.634], [1.67, 0.915, 8.778], [10.326, 1.927, 6.291], [8.086, 10.448, 8.407], [1.736, 4.534, 10.143], [5.574, 8.446, 12.748], [9.25, 4.622, 19.039], [0.335, 5.955, 17.097], [1.376, 4.794, 25.548], [8.126, 0.889, 17.871], [8.381, 6.239, 24.018], [4.497, 10.452, 15.258], [6.763, 1.938, 16.619], [10.086, 5.564, 21.154], [4.785, 8.878, 21.291], [6.351, 10.177, 17.643], [6.624, 2.403, 23.542], [7.08, 8.33, 18.251], [1.369, 2.351, 25.485], [3.269, 4.026, 19.617], [3.124, 3.646, 25.124], [1.384, 6.39, 21.891], [6.626, 3.653, 25.128], [1.377, 1.403, 21.989], [4.879, 10.045, 25.544], [2.735, 2.877, 21.388], [10.122, 7.646, 23.527], [4.865, 5.154, 20.169], [8.277, 1.236, 21.937], [10.24, 6.983, 19.772], [5.337, 10.439, 20.024], [10.24, 7.718, 18.002], [6.629, 10.373, 23.731], [8.381, 10.051, 25.542], [6.763, 2.577, 21.338], [3.129, 5.117, 23.732], [3.061, 5.291, 16.588], [3.002, 7.655, 21.314], [10.125, 10.372, 23.721], [6.989, 1.345, 19.573], [3.123, 2.396, 23.536], [4.789, 3.646, 21.546], [4.879, 0.988, 24.022], [10.128, 8.9, 25.11], [1.376, 0.985, 24.01], [10.117, 2.4, 23.53], [8.866, 9.414, 18.04], [8.03, 4.365, 16.762], [8.31, 6.497, 21.836], [8.377, 2.358, 25.494], [4.879, 6.236, 24.021], [0.002, 8.18, 15.776], [3.13, 8.898, 25.114], [6.639, 7.651, 23.536], [3.132, 7.645, 23.532], [3.13, 10.369, 23.724], [4.873, 4.797, 25.552], [8.329, 9.067, 14.014], [5.154, 1.125, 21.602], [1.378, 7.603, 25.48], [2.293, 1.696, 19.762], [3.526, 3.58, 17.704], [10.004, 2.232, 21.495], [8.388, 7.607, 25.493], [6.628, 5.124, 23.739], [6.962, 9.138, 20.12], [8.376, 0.992, 24.016], [1.378, 6.231, 24.014], [6.574, 7.63, 21.462], [4.871, 2.354, 25.498], [6.674, 4.035, 19.78], [4.884, 7.604, 25.491], [8.378, 4.802, 25.549], [10.127, 5.118, 23.728], [3.579, 6.648, 19.786], [6.634, 8.901, 25.12], [10.124, 3.647, 25.12], [1.379, 10.045, 25.535], [3.171, 2.448, 14.084], [5.271, 4.926, 17.827], [3.661, 7.418, 15.277], [10.149, 4.165, 17.152], [9.852, 1.995, 17.205], [5.023, 6.355, 21.881], [6.968, 0.749, 13.36], [1.51, 3.138, 17.574], [10.295, 3.751, 14.91], [10.236, 1.522, 11.458], [7.557, 5.11, 18.455], [9.631, 7.704, 14.191], [1.787, 6.829, 15.97], [4.8, 6.157, 16.229], [2.285, 4.096, 14.013], [4.107, 8.914, 13.934], [4.012, 2.573, 15.895], [1.794, 1.368, 14.754], [5.172, 1.006, 16.674], [5.767, 5.283, 14.968], [8.354, 6.849, 17.748], [8.558, 6.209, 14.177], [2.578, 8.349, 12.76], [8.639, 0.53, 15.63], [5.822, 7.525, 16.938], [10.377, 1.646, 15.182], [0.905, 3.832, 21.169], [7.603, 4.578, 14.715], [0.762, 6.193, 14.241], [6.554, 6.615, 19.553], [8.721, 3.769, 21.472], [0.952, 1.518, 18.546], [4.423, 1.758, 18.248], [3.99, 9.647, 18.629], [1.881, 7.957, 17.742], [9.907, 1.325, 19.6]]}, "structure_after_r2SCAN": {"cell_angstrom": [10.5, 10.5, 31.0], "elements": "Si O Si O O O O O O Si O O O O Si Si O Si O Si O O O O Si O Si Si O O Si O O Si Si Si O O O Si O Si O O O Si Si Si Si O O O O O O O O O O O Si Si O O Si O O Si O O O O O O O Hf Hf O O Hf O O O Hf O O Hf O Hf O O Hf O Hf O O Hf Hf O O Hf O O Hf O O O O Hf Hf Hf O O O O O Hf O Hf O O O O O O O O Hf Hf O O O Hf Hf Hf O O O O O O Hf Hf O Ta O O Sc O O O O O Sc Ta Ta Sc Ta O Sc O O Ta O O O O O O Sc O Sc O O O Ta O O O O", "tags": "000101000011010100011110011110011111011001010010000110010001110111100011112121111121212121212111112212112121222211122122222112111221221212221222111111111111111111111111111111111111", "positions_angstrom": [[9.522, 5.212, 6.67], [1.116, 10.161, 7.88], [8.882, 2.516, 6.663], [2.777, 2.11, 12.148], [2.77, 6.05, 5.838], [1.338, 10.939, 17.626], [8.828, 3.955, 5.886], [6.67, 3.954, 9.236], [2.35, 8.626, 5.955], [1.227, 9.735, 6.291], [2.054, 9.661, 19.844], [4.987, 2.736, 13.46], [7.623, 1.512, 6.396], [4.45, 8.301, 10.305], [9.323, 7.994, 6.61], [3.246, 4.511, 9.427], [2.025, 3.406, 5.575], [4.542, 7.228, 9.121], [2.175, 1.933, 7.626], [2.875, 0.745, 11.326], [9.586, 1.149, 13.35], [0.609, 1.62, 9.733], [6.141, 2.206, 11.134], [5.944, 7.46, 8.302], [6.15, 8.318, 6.922], [1.419, 10.563, 11.793], [1.323, 8.907, 11.802], [10.181, 7.866, 9.702], [2.957, 0.584, 9.724], [8.635, 5.38, 8.038], [1.447, 2.0, 6.168], [6.532, 9.784, 10.507], [8.681, 0.71, 10.86], [8.257, 0.39, 13.98], [0.767, 4.77, 13.79], [0.233, 4.893, 10.686], [1.71, 0.561, 5.448], [4.171, 3.211, 9.755], [4.213, 10.445, 11.833], [3.375, 7.465, 6.406], [9.518, 6.581, 5.827], [6.381, 2.355, 12.739], [7.717, 8.217, 6.502], [4.2, 5.785, 9.787], [3.365, 7.484, 8.031], [2.111, 4.739, 6.551], [2.376, 9.788, 18.271], [8.258, 4.146, 9.013], [6.875, 0.624, 7.562], [3.033, 4.495, 7.847], [9.944, 7.774, 8.116], [7.475, 3.469, 13.119], [0.293, 4.441, 12.259], [5.924, 9.937, 7.014], [8.842, 2.826, 8.261], [8.873, 8.653, 10.231], [4.935, 7.755, 5.951], [0.576, 4.932, 7.05], [10.242, 9.147, 5.921], [1.082, 8.536, 10.224], [8.048, 10.028, 9.999], [5.71, 2.692, 9.665], [5.98, 1.523, 8.554], [10.288, 6.392, 10.37], [5.277, 9.228, 11.333], [9.353, 4.061, 10.283], [10.439, 8.441, 12.487], [1.67, 0.915, 8.778], [10.326, 1.927, 6.291], [8.086, 10.448, 8.407], [1.741, 4.564, 10.117], [5.53, 8.569, 12.765], [9.126, 4.936, 18.728], [0.298, 6.349, 16.981], [1.317, 5.641, 25.395], [7.987, 1.317, 17.614], [8.322, 7.086, 23.865], [4.205, 11.028, 14.961], [6.528, 2.184, 16.36], [10.069, 6.316, 21.149], [4.685, 9.638, 20.985], [6.25, 10.574, 17.539], [6.565, 3.251, 23.389], [7.039, 8.768, 18.124], [1.31, 3.198, 25.332], [3.223, 4.701, 19.481], [3.066, 4.494, 24.971], [1.352, 7.217, 21.751], [6.567, 4.501, 24.976], [1.327, 2.176, 21.824], [4.82, 10.892, 25.392], [2.696, 3.589, 21.216], [10.064, 8.493, 23.374], [4.826, 5.846, 20.036], [8.234, 2.074, 21.785], [10.146, 7.484, 19.575], [5.305, 11.157, 19.739], [10.179, 8.153, 17.787], [6.57, 11.22, 23.578], [8.323, 10.898, 25.389], [6.67, 3.247, 21.176], [3.07, 5.965, 23.58], [3.035, 5.694, 16.46], [2.991, 8.395, 21.086], [10.066, 11.22, 23.568], [7.012, 1.909, 19.344], [3.065, 3.244, 23.384], [4.717, 4.397, 21.452], [4.82, 1.835, 23.869], [10.07, 9.747, 24.958], [1.318, 1.832, 23.857], [10.059, 3.247, 23.378], [8.802, 9.834, 17.871], [7.877, 4.738, 16.528], [8.266, 7.318, 21.717], [8.318, 3.205, 25.341], [4.82, 7.083, 23.868], [-0.078, 8.464, 15.555], [3.071, 9.746, 24.962], [6.58, 8.499, 23.383], [3.074, 8.492, 23.379], [3.072, 11.216, 23.571], [4.814, 5.644, 25.4], [8.284, 9.27, 13.882], [5.143, 1.854, 21.333], [1.319, 8.45, 25.327], [2.331, 2.326, 19.563], [3.461, 4.04, 17.649], [9.976, 3.056, 21.343], [8.33, 8.455, 25.34], [6.569, 5.971, 23.586], [6.907, 9.755, 19.922], [8.318, 1.839, 23.863], [1.319, 7.078, 23.861], [6.539, 8.34, 21.299], [4.813, 3.201, 25.345], [6.587, 4.63, 19.665], [4.825, 8.451, 25.338], [8.319, 5.649, 25.396], [10.069, 5.965, 23.575], [3.539, 7.318, 19.588], [6.575, 9.748, 24.968], [10.065, 4.495, 24.967], [1.321, 10.892, 25.382], [3.168, 2.505, 14.072], [5.23, 5.401, 17.678], [3.591, 7.851, 15.211], [10.048, 4.56, 16.926], [9.743, 2.389, 17.086], [4.935, 7.137, 21.718], [6.882, 0.905, 13.316], [1.414, 3.658, 17.439], [10.276, 3.948, 14.817], [10.174, 1.672, 11.406], [7.491, 5.557, 18.218], [9.553, 7.874, 14.028], [1.731, 7.166, 15.804], [4.768, 6.575, 16.078], [2.287, 4.188, 13.954], [4.022, 9.234, 13.812], [3.802, 2.877, 15.926], [1.666, 1.533, 14.64], [4.918, 1.292, 16.615], [5.632, 5.657, 14.77], [8.294, 7.252, 17.556], [8.484, 6.38, 14.019], [2.552, 8.449, 12.686], [8.538, 0.781, 15.531], [5.831, 7.946, 16.746], [10.31, 1.867, 15.127], [0.926, 4.617, 21.045], [7.406, 4.825, 14.524], [0.737, 6.35, 14.128], [6.53, 7.173, 19.435], [8.76, 4.639, 21.315], [0.9, 2.067, 18.443], [4.544, 2.292, 18.24], [3.888, 10.342, 18.042], [1.785, 8.497, 17.468], [9.967, 1.979, 19.593]]}, "run_times": ["melt and quench of 2 cells with the learned potential PET-MAD, 64 runs (180 atoms): 2,666 to 7,675 s each on 4 vCPUs (AMD EPYC, Intel Xeon).", "r²SCAN relaxation, 128 runs (180 atoms): 144 to 955 s each on 16 vCPUs (AMD EPYC, Intel Xeon).", "HSE06 single point, 4 runs (180 atoms): 532 to 933 s each on 16 vCPUs (AMD EPYC)."]}